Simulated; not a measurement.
{"formula": "Mg16AgZn12", "space_group": "Cm", "property": "orbital make-up of the electronic states", "method": {"name": "r²SCAN, with Löwdin's projections of the states", "program": "our DFT code", "known_error": "In our tests on 61 crystals, our DFT code and VASP agreed within 0.05 eV on a centre and 1 point on a share nine times in ten, but another choice of orbitals often changes a share by 10 to 60% of itself, and typically moves a centre by 0.1 eV, or by 0.3 for an early metal's d and 0.7 for a metal's p."}, "notes": ["Our DFT code projects the states on free atoms' orbitals, made orthogonal by Löwdin's method, and our own script averages over energy, so counts and shares are approximate.", "A shell's centre is the mean energy of the middle 80% of its filled states, over all its element's atoms, and its marks are the means around their 10% and 90% points. Its count includes its share of the bonds, so a formally empty shell has one too.", "In our tests against measurement (in arXiv:1505.05245 and arXiv:2007.11150), r²SCAN put the d states of Zn and Cd 1.6 to 3.2 eV too high.", "Energies are from the Fermi level, and states are counted down to −12 eV, or −17 for Zn 3d. A shell may have gaps between its marks, so its centre is a mean and needn't be a level. Weight in a distant band can pull a mark far out, and the centre too.", "Densities of states are of both spins, and are converged to about 5%, except beside narrow peaks and in dips. Those at the Fermi level are averaged over about 0.1 eV, so beside a steep edge they take in its tail."], "caution": "Some of these results are doubtful; see the notes after them.", "values": {"filled_shells": {"Ag 4d": {"electrons_per_atom": 9.9, "centre_eV": -5.55, "lower_mark_eV": -6.0, "upper_mark_eV": -4.9}, "Zn 3d": {"electrons_per_atom": 10.0, "centre_eV": -7.7, "lower_mark_eV": -8.0, "upper_mark_eV": -7.3}}, "states_at_the_fermi_level_per_eV_per_atom": 0.32, "mean_states_per_eV_per_atom_in_ranges_from_the_fermi_level": {"−1.5 to 0 eV": 0.31, "−0.3 to 0 eV": 0.29, "0 to 0.3 eV": 0.33, "0 to 1.5 eV": 0.32}, "shares_at_the_fermi_level_percent": {"Zn 3d": 1, "the rest": 99}, "states_at_the_fermi_level_per_eV_per_atom_of_its_element": {"Ag 4d": 0.031, "Zn 3d": 0.006}}, "structure": {"cell": {"a": 10.166, "b": 14.025, "c": 8.831, "beta": 124.13}, "sites": [["Mg", "2a", 0, 0, 0], ["Mg", "2a", 0.0378, 0, 0.6767], ["Mg", "2a", 0.329, 0, 0.3382], ["Mg", "2a", 0.6127, 0, 0.3165], ["Mg", "4b", 0.023, 0.3009, 0.328], ["Mg", "4b", 0.0396, 0.373, 0.0025], ["Mg", "4b", 0.2108, 0.1923, 0.6896], ["Mg", "4b", 0.3256, 0.3201, 1.0059], ["Mg", "4b", 0.3477, 0.3427, 0.4114], ["Mg", "4b", 0.4617, 0.1547, 0.6157], ["Ag", "2a", 0.3263, 0, 0.6848], ["Zn", "2a", 0.6527, 0, 0.8342], ["Zn", "2a", 0.8154, 0, 0.1848], ["Zn", "4b", 0.0123, 0.1877, 0.8309], ["Zn", "4b", 0.0869, 0.0937, 0.3625], ["Zn", "4b", 0.1835, 0.188, 0.1929], ["Zn", "4b", 0.2816, 0.0924, 1.0184], ["Zn", "4b", 0.2495, 0.4033, 0.6534]], "relaxed_in": "r²SCAN", "starting_structure": "a calculated one from the Alexandria database"}, "ground_state": {"method": "r²SCAN", "program": "our DFT code", "energy_above_hull_meV_per_atom": 38, "magnetic_order": "none"}, "notes_on_the_results": {"notes": ["Within 1.5 eV of the Fermi level the density of states, per eV and atom and averaged over about 0.1 eV, is highest (0.36) at −1.20 eV. Within 1.5 eV of the Fermi level it is lowest (0.25) at −0.65 eV.", "The rest of the states lies in shells that aren't named, such as most elements' outer s, or in no orbital, as between the atoms. At the Fermi level it is so large that the named shells are a poor description. Most metals' empty p shells aren't projected on, so their neighbours' counts and shares take in part of that weight."]}, "run_times": {"this_property": ["Our DFT code, r²SCAN single point with density of states (29 atoms, 5×5×5 k-mesh, 9×9×9 k-mesh for the density of states): 8.5 min on 16 vCPUs (Intel Xeon)."]}}